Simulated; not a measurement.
{"formula": "Ca2SnS4", "space_group": "Ama2", "property": "electric field gradients and quadrupole couplings", "method": {"name": "r²SCAN+rVV10", "program": "dft", "known_error": "In our tests on 74 crystals, 83 quadrupole couplings of various elements lay typically 10% from the measured ones, and within 25% four times in five, though small ones can be far off."}, "notes": ["The gradients are for atoms at rest. Vzz is the tensor's principal value of largest size. A coupling is the size of eQVzz/h, for the isotope's tabulated quadrupole moment Q (Stone, IAEA, INDC(NDS)-0833, 2021). A site's number counts its element's sites in the structure's order.", "Spin–orbit coupling is left out, which can move the gradients at and beside Sn. In our tests it moved some heavy elements' by next to nothing, and Bi's in Bi₂Se₃ by over half.", "The remaining notes are on the crystal's structure and ground state.", "The gap in r²SCAN+rVV10 is typically 20 to 30% too narrow, by our tests."], "caution": "The crystal's structure or ground state is in some doubt; see the notes after the results.", "structure": {"cell": {"a": 9.669, "b": 10.031, "c": 6.977}, "sites": [["Ca", "4a", 0, 0, 0], ["Ca", "4b", 0.25, 0.1918, 0.4616], ["Sn", "4b", 0.25, 0.2766, 0.9738], ["S", "4b", 0.25, 0.0643, 0.8066], ["S", "4b", 0.25, 0.445, 0.734], ["S", "8c", 0.052, 0.2665, 0.1779]], "relaxed_in": "r²SCAN+rVV10", "starting_structure": "a calculated one from the Alexandria database"}, "values": {"sites": {"Ca1": {"Vzz_1e21_V_per_m2": -2.43, "asymmetry": 0.2, "isotope": "43Ca", "quadrupole_coupling_size_MHz": 2.39, "highest_NQR_line_MHz": 0.511}, "Ca2": {"Vzz_1e21_V_per_m2": -3.45, "asymmetry": 0.29, "isotope": "43Ca", "quadrupole_coupling_size_MHz": 3.41, "highest_NQR_line_MHz": 0.724}, "Sn": {"Vzz_1e21_V_per_m2": 5.03, "asymmetry": 0.79}, "S1": {"Vzz_1e21_V_per_m2": 13.2, "asymmetry": 0.07, "Vzz_axis": "towards a neighbouring Sn", "isotope": "33S", "quadrupole_coupling_size_MHz": 22.2, "highest_NQR_line_MHz": 11.1}, "S2": {"Vzz_1e21_V_per_m2": 13.2, "asymmetry": 0.28, "Vzz_axis": "towards a neighbouring Sn", "isotope": "33S", "quadrupole_coupling_size_MHz": 22.1, "highest_NQR_line_MHz": 11.2}, "S3": {"Vzz_1e21_V_per_m2": 13.1, "asymmetry": 0.19, "Vzz_axis": "towards a neighbouring Sn", "isotope": "33S", "quadrupole_coupling_size_MHz": 21.9, "highest_NQR_line_MHz": 11.0}}}, "ground_state": {"method": "r²SCAN+rVV10", "program": "dft", "energy_above_hull_meV_per_atom": 79, "magnetic_order": "none"}, "notes_on_the_results": {"notes": ["By Löwdin's projections, S1's p orbital along the axis of Vzz holds 1.38 electrons, and the two across it 1.71 each on average; S2's p orbital along the axis of Vzz holds 1.35 electrons, and the two across it 1.73 each on average; S3's p orbital along the axis of Vzz holds 1.36 electrons, and the two across it 1.72 each on average. These counts move charge from anions to cations, so they compare only between sites with like neighbours, and to about 0.03 electron. In our tests such counts followed large changes of a gradient, but not always those of about 10%.", "The remaining notes are on the crystal's structure and ground state.", "Another structure of this formula, one from the Materials Project in space group Pbam, lies 62 meV per atom below the crystal.", "Another structure of this formula, one from the Materials Project in space group Pnma, lies 57 meV per atom below the crystal."]}, "run_times": {"this_property": ["r²SCAN+rVV10 single point with electric field gradients (14 atoms, 144 k-points): 9 s on 16 vCPUs (Intel Xeon).", "r²SCAN+rVV10 single point (14 atoms, 144 k-points): 18 s on 16 vCPUs (Intel Xeon).", "Together these used 7.2 vCPU-minutes."]}}